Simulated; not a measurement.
{"formula": "LaPtI", "space_group": "P-3m1", "property": "band gap", "method": {"name": "HSE06, without phonons or spin–orbit coupling, but for the values that name the coupling", "program": "dft", "known_error": "In our tests on nine compounds of Pd, Pt or Ir without moments, none an oxide, fluoride or chloride, HSE06 missed the measured gap by 0.3 eV on average, either way."}, "notes": ["HSE06's band edges were sought on its k-mesh, at points where the ground state's bands lie at or near their edges, and where its own levels pointed to a narrower gap. So a place that symmetry doesn't fix is usually taken from those bands, and is only rough.", "The change that spin–orbit coupling makes to the gap is from HSE06 made self-consistent with it.", "Coordinates of k are in the reciprocal axes of the conventional cell."], "structure": {"cell": {"a": 4.39, "c": 11.638}, "sites": [["La", "2c", 0, 0, 0.1702], ["Pt", "2d", "1/3", "2/3", 0.0387], ["I", "2d", "1/3", "2/3", 0.6447]], "relaxed_in": "r²SCAN+rVV10", "starting_structure": "a calculated one from the Alexandria database"}, "values": {"band_gap_eV": 1.36, "gap_type": "indirect", "valence_top_at": "Γ", "conduction_bottom_at": "near k = (0, 0.36, 0.3)", "least_direct_gap_eV": 1.51, "least_direct_gap_at": "near k = (0, 0.33, 0.33)", "band_gap_with_spin_orbit_eV": 1.25, "least_direct_gap_with_spin_orbit_eV": 1.42}, "ground_state": {"method": "r²SCAN+rVV10", "program": "dft", "energy_above_hull_meV_per_atom": 0, "band_gap_eV": 1.22, "band_gap_with_spin_orbit_eV": 1.13, "magnetic_order": "none"}, "run_times": {"this_property": ["HSE06 single point with band energies, 2 runs (6 atoms): 11 s (36 k-points, bands at 1 k-point) and 23 s (72 k-points, bands at 3 k-points) on 16 vCPUs (AMD EPYC).", "HSE06+SOC single point with band energies (6 atoms, 36 k-points, bands at 1 k-point): 74 s on 16 vCPUs (AMD EPYC).", "Together these used 29 vCPU-minutes."]}}